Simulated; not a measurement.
{"formula": "BaLa", "space_group": "P4/nmm", "property": "electric field gradients and quadrupole couplings", "method": {"name": "r²SCAN", "program": "dft", "known_error": "These runs use the DFT code's usual PAW data, as the ground state did."}, "notes": ["The gradients are for atoms at rest. Vzz is the tensor's principal value of largest size. A coupling is the size of eQVzz/h, for the isotope's tabulated quadrupole moment Q (Stone, IAEA, INDC(NDS)-0833, 2021).", "The gradients are those of the magnetic state, whose order, uneven filling of the orbitals or slight distortion can give a site a gradient or an asymmetry that the structure's symmetry forbids. Where it makes a site's atoms differ, the largest is given. An NQR line leaves out the hyperfine field of that order, which would split it.", "The remaining notes are on the crystal's structure and ground state.", "r²SCAN can give a metal moments that are too large, or that the real one lacks, and can choose the wrong order."], "caution": "Some of these results are doubtful; see the notes after them.", "values": {"sites": {"Ba": {"Vzz_1e21_V_per_m2": -3.09, "asymmetry": 0.0, "isotope": "137Ba", "quadrupole_coupling_size_MHz": 17.6, "highest_NQR_line_MHz": 8.8}, "La": {"Vzz_1e21_V_per_m2": 5.83, "asymmetry": 0.0, "Vzz_axis": "along c", "isotope": "139La", "quadrupole_coupling_size_MHz": 29.0, "highest_NQR_line_MHz": 6.22}}}, "structure": {"origin_choice": 2, "cell": {"a": 4.102, "c": 11.849}, "sites": [["Ba", "2c", 0.25, 0.25, 0.154], ["La", "2c", 0.25, 0.25, 0.6009]], "relaxed_in": "r²SCAN", "starting_structure": "a calculated one from the Alexandria database"}, "ground_state": {"method": "r²SCAN", "program": "dft", "energy_above_hull_meV_per_atom": null, "magnetic_order": "ferromagnetic"}, "notes_on_the_results": {"notes": ["At Ba, a coarser mesh of k-points may change the gradient by up to a quarter, or by 0.04 × 10²¹ V/m² where it is small.", "The remaining notes are on the crystal's structure and ground state.", "We don't give the energy above the hull, which is in doubt."]}, "run_times": {"this_property": ["r²SCAN single point with electric field gradients (4 atoms, 5,054 k-points, spin-polarised): 1.8 min on 16 vCPUs (Intel Xeon).", "r²SCAN single point with electric field gradients on a coarser k-mesh as a check (4 atoms, 1,960 k-points, spin-polarised): 5.8 min on 4 vCPUs (Intel Xeon).", "Together these used 51 vCPU-minutes."]}}